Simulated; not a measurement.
{"formula": "SrAu2In2", "space_group": "Pnma", "property": "pair of antisites", "of": {"defect": "Au and In on each other's sites", "charge": 0}, "method": {"name": "r²SCAN supercell, relaxed in a fixed cell", "program": "dft", "known_error": "It wasn't checked against measurement; in our tests larger cells changed it by up to 0.52 eV, and may change it by more where the two atoms aren't neighbours or leave their sites."}, "notes": ["Two nearby atoms of unlike elements, from among Au, In and Sr, were exchanged in a supercell of 60 atoms that repeats every 9.8 Å, and all atoms were relaxed in the fixed cell.", "An element's sites are numbered in the order in which the structure lists them.", "The values leave out spin–orbit coupling."], "caution": "The crystal's structure or ground state is in some doubt; see the notes after the results.", "structure": {"cell": {"a": 8.627, "b": 4.651, "c": 12.363}, "sites": [["Sr", "4c", 0.2123, 0.25, 0.1674], ["Au", "4c", 0.4063, 0.25, 0.4831], ["Au", "4c", 0.4858, 0.25, 0.8312], ["In", "4c", 0.0958, 0.25, 0.4477], ["In", "4c", 0.1496, 0.25, 0.86]], "relaxed_in": "r²SCAN", "starting_structure": "a measured one from the Crystallography Open Database"}, "values": {"energy_to_exchange_two_nearby_atoms_eV": 0.72}, "ground_state": {"method": "r²SCAN", "program": "dft", "energy_above_hull_meV_per_atom": 0, "magnetic_order": "none"}, "notes_on_the_results": {"notes": ["The cheapest pair that stays exchanged is Au2–In1 (2.82 Å), whose exchange takes 0.72 eV.", "The mean distance to the atoms that were nearest to each site goes from 2.84 to 2.91 Å with In on Au2's site (1 Au and 4 In, which end at 2.78 to 2.98 Å) and from 2.81 to 2.87 Å with Au on In1's site (3 Au and 1 In, which end at 2.78 to 2.98 Å).", "A learned potential (PET-OMat) gave DFT its first guesses, and found no other low minimum by pushing the atoms around this pair, leaving aside any in which it goes back. Also relaxed: Au2–In2 (2.75 Å), 0.04 eV higher; Au2–In1 (2.89 Å), 0.04 eV higher; Au1–In1 (2.71 Å), 0.08 eV higher; Au2–In2 (2.92 Å), 0.19 eV higher; Au1–In2 (2.86 Å), 0.31 eV higher; Au1–In2 (2.82 Å), 0.35 eV higher; In1–Sr (3.60 Å), 1.22 eV higher; Au1–Sr (4.25 Å) from a pushed guess, 1.62 eV higher; Au1–Sr (4.25 Å) from its first guess, 1.68 eV higher. Part of that comparison is only on the relaxation's coarser k-points. Au1–Sr (3.23 Å), Au1–Sr (3.41 Å), Au2–Sr (3.49 Å) and Au2–Sr (3.53 Å) don't count, since on relaxing one of the two atoms goes back to its own site. Further pairs were relaxed only with that potential, which puts In2–Sr (3.54 Å), In1–Sr (3.94 Å), In2–Sr (3.84 Å) and 2 more higher, though it can misrank them.", "The remaining notes are on the crystal's structure and ground state.", "Learned potentials relaxed some other structures of this formula and put them higher, and DFT didn't calculate them, so one may still be lower."]}, "run_times": {"this_property": ["The learned potential PET-OMat, relaxations of a supercell with an antisite pair, 2 runs (60 atoms): 53 s (2 defect positions) and 73 s (16 defect positions) on 16 vCPUs (Intel Xeon).", "r²SCAN relaxation in a fixed cell, 10 runs (60 atoms, 12 k-points): from 38 s to 2.3 min (both of those: 4 steps) on 16 vCPUs, summing to 13 min.", "r²SCAN relaxation in a fixed cell, 6 runs (60 atoms, 12 k-points): from 6 s (4 steps) to 12 s (18 steps) on one H100 GPU, summing to 51 s.", "r²SCAN single point, 8 runs: from 7 s (20 atoms, 360 k-points) to 14 s (60 atoms, 120 k-points) on one H100 GPU, summing to 1.8 min.", "r²SCAN single point (20 atoms, 36 k-points): 14 s on 4 vCPUs (Intel Xeon 6975P-C).", "r²SCAN single point (60 atoms, 120 k-points): 4.9 min on 16 vCPUs (AMD EPYC).", "Together these used 5.4 vCPU-hours and 2.6 min of an H100.", "Its runs, timed or not, include those on the perfect crystal."]}}